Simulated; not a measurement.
{"formula": "CsAgZn2Cl6", "space_group": "C2/c", "property": "band gap", "method": {"name": "HSE06, without phonons or spin–orbit coupling, but for the values that name the coupling", "program": "dft"}, "notes": ["HSE06's band edges were sought on its k-mesh, at points where the ground state's bands lie at or near their edges, and where its own levels pointed to a narrower gap. So a place that symmetry doesn't fix is usually taken from those bands, and is only rough.", "Coordinates of k are in the reciprocal axes of the conventional cell."], "structure": {"cell": {"a": 13.225, "b": 12.185, "c": 6.973, "beta": 105.64}, "sites": [["Cs", "4e", 0, 0.2014, 0.25], ["Ag", "4e", 0, 0.6123, 0.25], ["Zn", "8f", 0.2185, 0.0916, 0.7924], ["Cl", "8f", 0.1097, 0.4352, 0.1307], ["Cl", "8f", 0.1373, 0.0206, 0.0187], ["Cl", "8f", 0.1649, 0.2636, 0.7155]], "relaxed_in": "r²SCAN+rVV10", "starting_structure": "a calculated one from the Alexandria database"}, "values": {"band_gap_eV": 4.27, "gap_type": "indirect", "valence_top_at": "near k = (0.56, 0.17, −0.11)", "conduction_bottom_at": "Γ", "least_direct_gap_eV": 4.31, "least_direct_gap_at": "Γ", "band_gap_with_spin_orbit_eV": 4.24}, "ground_state": {"method": "r²SCAN+rVV10", "program": "dft", "energy_above_hull_meV_per_atom": 24, "band_gap_eV": 3.2, "magnetic_order": "none"}, "notes_on_the_results": {"notes": ["At their nearest, the two edges' k-points lie 0.28 Å⁻¹ apart.", "The gap with spin–orbit coupling is HSE06's, less the 0.03 eV that the coupling takes from the gap in r²SCAN on this structure."], "on_the_method": {"known_error": "In our tests on ten ionic halides to which it gave 4 to 6 eV, HSE06 was 1.1 to 2.6 eV narrower than the measured band gap."}}, "run_times": {"this_property": ["HSE06 single point with band energies (20 atoms, 12 k-points, bands at 4 k-points): 18 s on 16 vCPUs (AMD EPYC).", "r²SCAN single point (20 atoms, 24 k-points): 8 s on 4 vCPUs (AMD EPYC).", "r²SCAN single point (20 atoms, 75 k-points): 6 s on 16 vCPUs (AMD EPYC).", "r²SCAN single point with band energies, 2 runs (20 atoms, 24 k-points): 6 s (bands at 20 k-points) and 7 s (bands at 35 k-points) on 16 vCPUs (AMD EPYC).", "r²SCAN+SOC single point with band energies (20 atoms, 24 k-points, with a search for the band edges over many further k-points): 14 s on 16 vCPUs (AMD EPYC).", "Together these used 14 vCPU-minutes.", "Of these, the runs added for a study of the band edges with spin–orbit coupling (methods run: r²SCAN, r²SCAN+SOC) used 9.3 vCPU-minutes.", "A calculation may also rest on runs that weren't added for it."]}}